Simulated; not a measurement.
{"formula": "Sc6RuPt5", "space_group": "Cmmm", "property": "plasma frequency and Fermi velocity", "method": {"name": "r²SCAN", "program": "The DFT code and BoltzTraP2 26.3.1", "known_error": "In our tests on 28 metals, its plasma frequencies missed the measured ones by 13% in the median and were mostly too high, most of all in the magnets Fe and FeSn, at 1.7 and 2.6 times the measured."}, "notes": ["BoltzTraP2 interpolated the bands from 2940 irreducible k-points. The sums over the Fermi surface are at 300 K, without spin–orbit coupling. The plasma frequency is Drude's, unscreened. All electrons are taken to have one mean free path λ, which isn't calculated. Correlations that make electrons heavier are left out."], "structure": {"cell": {"a": 4.627, "b": 13.889, "c": 6.51}, "sites": [["Sc", "4k", 0, 0, 0.2482], ["Sc", "8n", 0, 0.3347, 0.2481], ["Ru", "2b", 0.5, 0, 0], ["Pt", "2c", 0.5, 0, 0.5], ["Pt", "4i", 0, 0.1627, 0], ["Pt", "4j", 0, 0.1692, 0.5]], "relaxed_in": "r²SCAN", "starting_structure": "a calculated one from the Alexandria database"}, "values": {"plasma_frequency_eV": 5.88, "rms_fermi_velocity_1e5_m_per_s": 6.6, "resistivity_times_mean_free_path_1e-16_ohm_m2": 9.88, "lowest_plasma_frequency_eV": 5.22, "highest_plasma_frequency_eV": 6.22, "resistivity_times_mean_free_path_along_best_axis_1e-16_ohm_m2": 8.94, "resistivity_times_mean_free_path_along_worst_axis_1e-16_ohm_m2": 12.0}, "ground_state": {"method": "r²SCAN", "program": "dft", "energy_above_hull_meV_per_atom": 20, "magnetic_order": "none"}, "notes_on_the_results": {"notes": ["The plasma frequency is 6.22 eV along a, 6.15 along b and 5.22 along c, with a root mean square of 5.88. On their own k-mesh, these sums have 0.53 states per eV and atom at the Fermi level.", "The resistivity times λ is 8.94 × 10⁻¹⁶ Ω m² along a, 9.22 along b and 12.0 along c, with a harmonic mean of 9.88."]}, "run_times": {"this_property": ["r²SCAN single point with band energies, 12 runs (12 atoms, 192 k-points): from 11 s (bands at 171 k-points) to 32 s (bands at 980 k-points) on 16 vCPUs (AMD EPYC), summing to 3.9 min.", "BoltzTraP2, band interpolation and Boltzmann transport, 5 runs (12 atoms, 7 bands): from 7 s (72 irreducible k-points) to 48 s (2,940 irreducible k-points) on 4 vCPUs (Intel Xeon), summing to 83 s.", "Together these used 68 vCPU-minutes."]}}